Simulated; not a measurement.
{"formula": "Na3UV2S6", "space_group": "C2/m", "property": "band gap", "method": {"name": "HSE06, without phonons or spin–orbit coupling", "program": "dft", "known_error": "We have no test on such magnets, and in our tests on four magnetic dioxides of actinides HSE06 missed the measured gap by 0.3 eV on average."}, "notes": ["The least direct gap is taken within one spin.", "HSE06's band edges were sought on its k-mesh, at points where the ground state's bands lie at or near their edges, and where its own levels pointed to a narrower gap. So a place that symmetry doesn't fix is usually taken from those bands, and is only rough.", "HSE06 can open a false gap in a magnetic chalcogenide, pnictide or intermetallic compound of V, Cr, Fe, Co or Ni that is really a metal, or make a real gap far too wide: in one of our tests three times the measured one.", "Spin–orbit coupling, which is left out, splits a partly filled f shell, and may change this gap markedly.", "Coordinates of k are in the reciprocal axes of the conventional cell.", "The remaining notes are on the crystal's structure and ground state.", "A partly filled 5f shell has several states in r²SCAN, and a calculation can end in one that is up to 0.1 eV per atom above the lowest, with another gap and another ranking of the magnetic orders.", "The ground state's moments on uranium are the spins alone, without the orbital moments that spin–orbit coupling brings. The real moments on uranium, and their order, may be quite different, or they may vanish.", "r²SCAN puts the filled 5f levels of uranium too high and the empty ones too low, so the real gap may be much wider than r²SCAN's.", "r²SCAN can choose the wrong magnetic order, or give one to a crystal that really has none."], "caution": "The crystal's structure or ground state is in some doubt; see the notes after the results.", "structure": {"cell": {"a": 6.437, "b": 11.147, "c": 6.951, "beta": 108.06}, "sites": [["Na", "2a", 0, 0, 0], ["Na", "4g", 0, 0.3354, 0], ["U", "2d", 0, 0.5, 0.5], ["V", "4h", 0, 0.1668, 0.5], ["S", "4i", 0.2213, 0, 0.7153], ["S", "8j", 0.2471, 0.3247, 0.7149]], "relaxed_in": "r²SCAN", "starting_structure": "a calculated one from the Alexandria database"}, "values": {"band_gap_eV": 1.43, "gap_type": "indirect", "valence_top_at": "near k = (0, 0.44, 0.5)", "conduction_bottom_at": "zone-boundary point k = (0, 1, 0.5)", "least_direct_gap_eV": 1.54, "least_direct_gap_at": "near k = (0.17, 0.5, 0.33)", "band_gap_with_spin_orbit_eV": null}, "ground_state": {"method": "r²SCAN", "program": "dft", "energy_above_hull_meV_per_atom": 0, "band_gap_eV": 0.61, "band_gap_with_spin_orbit_eV": 0.54, "magnetic_order": "ferromagnetic", "kind_of_order_is_decided_in_this_method": false}, "notes_on_the_results": {"notes": ["Both edges belong to the majority spin.", "HSE06 with spin–orbit coupling isn't set up here for magnets. The change that the coupling makes in r²SCAN would leave a gap of 1.37 eV, but what it does to this partly filled shell there needn't hold in HSE06.", "The remaining notes are on the crystal's structure and ground state.", "The magnetic order is undecided, since the lowest states are too close to rank with confidence."]}, "run_times": {"this_property": ["HSE06 single point with band energies, 2 runs (12 atoms, 36 k-points, bands at 8 k-points, spin-polarised): 2.4 to 11 min each on 16 vCPUs.", "PBEsol+U single point, 3 runs (12 atoms, 18 k-points, spin-polarised): 22 s to 1.7 min each on 4 vCPUs (Intel Xeon), summing to 3.0 min.", "PBEsol+U search for the lowest filling of the orbitals (12 atoms, 18 k-points, spin-polarised, light settings): 5.4 min on 4 vCPUs (Intel Xeon).", "Together these used 4.1 vCPU-hours."]}}